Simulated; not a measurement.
{"formula": "CaScNpO6", "space_group": "P-31c", "property": "relaxed structure and formation energy", "method": {"name": "r²SCAN", "program": "dft", "known_error": "On compounds of Pa to Cm in our tests, with or without rVV10, it missed over 50 measured formation enthalpies by 0.07 to 0.08 eV per atom and 147 volumes by 2.2% on average."}, "notes": ["A learned potential took the relaxation's first steps, and DFT finished it. No distortion of lower symmetry was looked for, except any that an order of spins or orbitals brings, so the crystal may be unstable against one.", "The values with spin–orbit coupling rest on a further run, with no atom moved. All the others leave it out. With Pa to Cm we haven't tested the coupling's effect on the formation energy against measurement, and it can differ much between functionals and between programs.", "The hull is built from a list of measured and predicted phases of these elements, in the same method. Most of those were relaxed by a learned potential and then loosely by DFT, which in a few left the potential's cell as it was.", "In our tests the cohesive energies of 22 transition metals missed by 0.4 eV per atom on average, and a compound carries its elements' errors in proportion.", "In our tests the cohesive energies of Th to Cm missed by up to 1 eV per atom.", "The formation energy is relative to fcc Ca, hcp Sc (ferromagnetic in r²SCAN, unlike the real metal; the moments lower that metal by about 40 meV per Sc atom), α-Np and O₂ molecules.", "Our list of phases has no other structure of this formula, so none was compared.", "Neptunium has no stable isotope, so this crystal is radioactive.", "Where empty 5f levels set the gap, that in r²SCAN can be far narrower than a hybrid functional's, and we haven't tested it against measurement.", "With spin–orbit coupling a gap in r²SCAN is usually too narrow, so it needn't be nearer the real one than the gap without."], "values": {"formation_energy_eV_per_atom": -3.169, "energy_above_hull_meV_per_atom": 72, "cohesive_energy_eV_per_atom": 6.23, "band_gap_eV": 1.4, "gap_is_direct": true, "least_direct_gap_eV": 1.4, "density_g_per_cm3": 5.48, "volume_Å3_per_atom": 14.07, "magnetic_order": "none", "formation_energy_with_spin_orbit_eV_per_atom": -3.215, "band_gap_with_spin_orbit_eV": 1.15, "least_direct_gap_with_spin_orbit_eV": 1.15, "dimensions_of_bonding": 3, "is_polar": false, "nearest_neighbours_Å": {"Np–O": 2.01, "Sc–O": 2.1, "Ca–O": 2.41}, "neighbours": {"Ca": "6 O at 2.41 Å [CaO₆ octahedron]", "Sc": "6 O at 2.10 Å [ScO₆ octahedron, angles 77 to 97°]", "Np": "6 O at 2.01 Å [NpO₆ octahedron, angles 81 to 95°]", "O": "1 Np at 2.01 Å, 1 Sc at 2.10 Å and 1 Ca at 2.41 Å"}, "shortest_distances_of_other_pairs_Å": {"Sc–Np": 3.18, "Ca–Sc": 3.99, "Ca–Np": 3.99}, "lowest_mixture_of_other_formulas": [{"formula": "CaNpO4", "space_group": "P2_1/c", "share_of_atoms": 0.667, "formation_energy_eV_per_atom": -3.252, "structure_is_from": "Alexandria"}, {"formula": "Sc2O3", "space_group": "Ia-3", "share_of_atoms": 0.278, "formation_energy_eV_per_atom": -3.857, "structure_is_from": "the Materials Project"}, {"formula": "O2", "space_group": "C2/m", "share_of_atoms": 0.056, "formation_energy_eV_per_atom": -0.028, "structure_is_from": "the Materials Project"}], "energy_above_that_mixture_meV_per_atom": 72}, "structure": {"cell": {"a": 5.515, "c": 9.615}, "sites": [["Ca", "2b", 0, 0, 0], ["Sc", "2c", "1/3", "2/3", 0.25], ["Np", "2d", "2/3", "1/3", 0.25], ["O", "12i", 0.0126, 0.3678, 0.6402]], "relaxed_in": "r²SCAN", "before_relaxation": {"source": "a calculated one from the Alexandria database", "space_group": "P-31c", "cell": {"a": 5.551, "c": 9.788}, "sites": [["Ca", "2b", 0, 0, 0], ["Sc", "2c", "1/3", "2/3", 0.25], ["Np", "2d", "2/3", "1/3", 0.25], ["O", "12i", 0.0128, 0.3681, 0.6409]]}}, "notes_on_the_results": {"notes": ["Through its 6 O, Ca shares corners with 6 Sc and 6 Np. Through its 6 O, Sc shares edges with 3 Np, and corners with 6 Ca. Through its 6 O, Np shares edges with 3 Sc, and corners with 6 Ca.", "No moments survive from a start with parallel spins.", "The band gap is direct, at Γ."]}, "run_times": {"relaxation_and_ground_state": ["The learned potential PET-OMat, first guess at the structure, which DFT may not use (18 atoms): 11 s on 4 vCPUs (AMD EPYC).", "r²SCAN single point, 3 runs (18 atoms): from 13 s (32 k-points) to 33 s (196 k-points) on 4 vCPUs (Intel Xeon), summing to 79 s.", "r²SCAN single point (18 atoms, 48 k-points, spin-polarised): 41 s on 16 vCPUs (Intel Xeon).", "r²SCAN relaxation (18 atoms, 48 k-points, 4 steps): 56 s on 4 vCPUs (Intel Xeon).", "r²SCAN single point with band energies (18 atoms, 48 k-points, bands at 51 k-points): 11 s on 16 vCPUs (Intel Xeon).", "r²SCAN single point with band energies (18 atoms, 48 k-points, bands at 3 k-points): 15 s on 4 vCPUs (Intel Xeon).", "r²SCAN+SOC single point with band energies, 2 runs (18 atoms, 32 k-points): 48 s (bands at 7 k-points) and 79 s (with a search for the band edges over many further k-points) on 16 vCPUs.", "Together these used 58 vCPU-minutes."]}}